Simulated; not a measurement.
{"formula": "K2TlMoF6", "space_group": "P2_1/c", "property": "refractive index and optical absorption", "method": {"name": "r²SCAN+U by independent particles, moved to HSE06's gap, without excitons, local fields, phonons or spin–orbit coupling", "program": "dft", "known_error": "We have no test on magnets, and in our tests on 54 other crystals with direct gaps over 1.2 eV, it missed the refractive index measured below the gap by 3% on average."}, "notes": ["In a magnet one shift for all transitions is crude, and those within an ion's own shell, which colour many such crystals, are missing. With Tl, spin–orbit coupling could lower the edge by anything from almost nothing to about 1.2 eV, and no value from this spectrum is corrected for that. If p, d or f levels of Tl form a band edge, spin–orbit coupling mixes them, which can brighten a weak or forbidden transition, though not one that parity forbids.", "Spin–orbit coupling, which is left out, may change the gap and this spectrum.", "The onsets share the error of HSE06's gap. In our one test on a magnet of a 4d or 5d metal HSE06's gap was about 2 eV wider than the measured one, and in 44 magnetic insulators of 3d metals it missed by 0.7 eV on average.", "Coordinates of k are in the reciprocal axes of the conventional cell.", "The remaining notes are on the crystal's structure and ground state.", "The gap in r²SCAN+U may be too narrow, but a U on Mo or W can also open a gap in a crystal that is really a metal.", "r²SCAN+U can choose the wrong magnetic order, or give one to a crystal that really has none."], "caution": "The crystal's structure or ground state is in some doubt; see the notes after the results.", "structure": {"cell": {"a": 6.229, "b": 6.63, "c": 10.669, "beta": 124.08}, "sites": [["K", "4e", 0.2218, 0.0531, 0.7402], ["Tl", "2a", 0, 0, 0], ["Mo", "2d", 0.5, 0, 0.5], ["F", "4e", 0.1847, 0.1652, 0.4583], ["F", "4e", 0.2586, 0.7493, 0.4138], ["F", "4e", 0.4102, 0.0777, 0.2878]], "relaxed_in": "r²SCAN+U (U = 2.7 eV on Mo)", "starting_structure": "a calculated one from the Alexandria database"}, "values": {"refractive_index_at_long_wavelengths": 1.61, "electronic_permittivity": 2.61, "refractive_index_at_589_nm": 1.64, "birefringence_at_long_wavelengths": 0.008, "birefringence_at_589_nm": 0.009, "abbe_number": 32, "onset_of_direct_absorption_at_1_per_μm_eV": 4.01, "onset_above_band_gap_eV": 0.3, "onset_of_direct_absorption_at_10_per_μm_eV": 5.73, "direct_absorption_at_589_nm_per_μm": 0, "efficiency_of_an_ideal_solar_cell_0.5_μm_thick_by_direct_absorption_percent": 0.0}, "ground_state": {"method": "r²SCAN+U", "program": "dft", "energy_above_hull_meV_per_atom": 10, "magnetic_order": "ferromagnetic", "kind_of_order_is_decided_in_this_method": false}, "notes_on_the_results": {"notes": ["Every transition is moved down by 0.03 eV, which makes the least direct gap 3.81 eV, as in HSE06. The band gap in HSE06 is 3.71 eV, and without phonons nothing is absorbed between the two.", "The transition across r²SCAN+U's least direct gap, at the zone-boundary point k = (0.5, 0, 0), is forbidden or nearly so: its Kane energy 2|p|²/m is under 0.01 eV. The first transition at that point whose mean Kane energy is 1 eV or more lies 1.62 eV higher.", "The polarisations' onsets lie close together: their spread, from where one reaches 1 per μm to where all do, is 0.08 eV.", "Up to 11 eV, the mean ε₂, smoothed by 0.1 eV, has peaks of 0.23 at 4.2 eV, 3.2 at 6.4 eV and 2.9 at 8.8 eV.", "The remaining notes are on the crystal's structure and ground state.", "The magnetic order is undecided, since the lowest states are too close to rank with confidence.", "The gap depends on the order: in r²SCAN+U and on the same k-points, another state, with opposed spins and no net moment, has a gap that is 0.12 eV wider."]}, "run_times": {"this_property": ["HSE06 single point with band energies (20 atoms, 18 k-points, bands at 8 k-points, spin-polarised): 36 s on 16 vCPUs (Intel Xeon).", "PBEsol+U single point (20 atoms, 8 k-points, spin-polarised): 12 s on 4 vCPUs (Intel Xeon).", "HSE06 single point (20 atoms, 18 k-points, spin-polarised): 47 s on 16 vCPUs (Intel Xeon).", "r²SCAN+U single point with independent-particle optics (20 atoms, 120 k-points, 60-point k-mesh for the optics, 172 bands, k·p interpolation between the k-points, spin-polarised): 56 s on 16 vCPUs (Intel Xeon).", "r²SCAN+U single point with independent-particle optics (20 atoms, 120 k-points, 1 k-point for the optics, 49 empty bands, spin-polarised): 83 s on 16 vCPUs (Intel Xeon).", "Together these used 60 vCPU-minutes."]}}